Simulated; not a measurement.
{"formula": "C27H20Br2O3", "space_group": "P1", "property": "Bader charges", "method": {"name": "r²SCAN+rVV10, with Bader's analysis of the density", "program": "our DFT code", "known_error": "In our tests on over 100 crystals, our DFT code's and VASP's mean charges of an element differed by 0.01 e in the median, and by about 0.3 e at most, in perchlorates, where our DFT code's match a calculation with all the electrons."}, "notes": ["Sites are numbered by element in the order of the structure's list, and are given only where an element's atoms differ by 0.05 e or more.", "A Bader charge is not an oxidation state: in a salt it's usually smaller, and in an alloy it also counts how the atoms share the space.", "Our own script averages the atoms' charges, and gives any maximum of the density on a bond between two like atoms of a non-metal or metalloid to those atoms.", "The remaining notes are on the crystal's structure and ground state.", "In a crystal of molecules, the gap in r²SCAN+rVV10 was typically 35 to 45% narrower than by G₀W₀ in our tests."], "structure": {"cell": {"a": 8.077, "b": 8.312, "c": 8.962, "alpha": 95.34, "beta": 104.42, "gamma": 108.07}, "sites": [["C", "1a", 0, 0, 0], ["C", "1a", -0.0031, 0.6176, 0.8318], ["C", "1a", 0.0565, 0.5762, 0.1155], ["C", "1a", 0.0794, 0.6964, 0.7049], ["C", "1a", 0.1121, 0.9496, 0.2584], ["C", "1a", 0.1158, 0.9383, 0.1029], ["C", "1a", 0.1411, 0.6542, 0.9912], ["C", "1a", 0.1858, 0.8859, 0.7629], ["C", "1a", 0.1859, 0.4592, 0.3584], ["C", "1a", 0.1891, 0.5154, 0.2177], ["C", "1a", 0.239, 0.8553, 0.0511], ["C", "1a", 0.2968, 0.5814, 1.0018], ["C", "1a", 0.3178, 0.9363, 0.925], ["C", "1a", 0.3287, 0.408, 0.4327], ["C", "1a", 0.3301, 0.5196, 0.1523], ["C", "1a", 0.4702, 0.413, 0.3674], ["C", "1a", 0.4735, 0.4687, 0.2262], ["C", "1a", 0.5871, 0.2024, 0.7082], ["C", "1a", 0.6633, 0.0868, 0.6589], ["C", "1a", 0.6989, 0.3734, 0.7667], ["C", "1a", 0.8461, 0.1376, 0.667], ["C", "1a", 0.8747, 0.068, 0.2016], ["C", "1a", 0.8792, 0.0655, 0.0481], ["C", "1a", 0.8833, 0.4291, 0.775], ["C", "1a", 0.9367, 0.6633, 0.548], ["C", "1a", 0.9555, 0.3087, 0.7252], ["C", "1a", 0.9914, 0.0129, 0.3087], ["H", "1a", -0.0086, 0.0194, 0.4297], ["H", "1a", 0.0027, 1.0002, 0.88], ["H", "1a", 0.0982, 0.3472, 0.7298], ["H", "1a", 0.0744, 0.4541, 0.4065], ["H", "1a", 0.1825, 0.6393, 0.6932], ["H", "1a", 0.2045, 0.9072, 0.3425], ["H", "1a", 0.3312, 0.3628, 0.5426], ["H", "1a", 0.3537, 0.8733, 0.1544], ["H", "1a", 0.3724, 0.0764, 0.9585], ["H", "1a", 0.4303, 0.8919, 0.9165], ["H", "1a", 0.444, 0.1608, 0.7017], ["H", "1a", 0.5792, 0.373, 0.4303], ["H", "1a", 0.5842, 0.4742, 0.1763], ["H", "1a", 0.641, 0.4648, 0.8071], ["H", "1a", 0.7913, 0.1144, 0.9672], ["H", "1a", 0.8303, 0.7148, 0.5593], ["H", "1a", 0.8719, 0.5256, 0.5018], ["H", "1a", 0.9028, 0.6825, 0.8518], ["H", "1a", 0.9035, 0.0457, 0.6285], ["H", "1a", 0.997, 0.7233, 0.4621], ["O", "1a", 0.1689, 0.993, 0.6814], ["O", "1a", 0.3799, 0.5786, 0.9064], ["O", "1a", 0.9069, 0.5664, 0.1254], ["Br", "1a", 0.5164, 0.8512, 0.5778], ["Br", "1a", 0.7075, 0.1555, 0.2666]], "relaxed_in": "r²SCAN+rVV10", "starting_structure": "a measured one from the Crystallography Open Database"}, "values": {"mean_charges_e": {"C": 0.09, "H": 0.07, "O": -1.19, "Br": -0.11}, "charges_of_unlike_sites_e": {"C1": -0.04, "C2": 0.04, "C3": 1.05, "C4": 0.0, "C5": -0.03, "C6": -0.01, "C7": -0.04, "C8": 1.0, "C9": -0.01, "C10": -0.06, "C11": 0.04, "C12": 1.04, "C13": -0.04, "C14": -0.02, "C15": -0.06, "C16": -0.02, "C17": -0.01, "C18": -0.02, "C19": -0.14, "C20": -0.03, "C21": 0.01, "C22": -0.13, "C23": 0.01, "C24": -0.02, "C25": -0.02, "C26": -0.05, "C27": 0.02, "H1": 0.09, "H2": 0.06, "H3": 0.07, "H4": 0.09, "H5": 0.06, "H6": 0.06, "H7": 0.07, "H8": 0.04, "H9": 0.05, "H10": 0.07, "H11": 0.12, "H12": 0.07, "H13": 0.12, "H14": 0.08, "H15": 0.08, "H16": 0.02, "H17": 0.01, "H18": 0.04, "H19": 0.09, "H20": 0.04}, "mean_basin_volumes_Å3": {"C": 9.7, "H": 6.4, "O": 18.6, "Br": 36.5}}, "ground_state": {"method": "r²SCAN+rVV10", "program": "our DFT code", "energy_above_hull_meV_per_atom": 210, "magnetic_order": "none"}, "notes_on_the_results": {"notes": ["The basins leave out 5% of the cell, where the density is under 0.001 electrons per bohr³.", "The remaining notes are on the crystal's structure and ground state.", "Its volume ends 6% smaller than in the measured structure from which it began. The calculation leaves out thermal and zero-point expansion."]}, "run_times": {"this_property": ["Our DFT code, r²SCAN+rVV10 single point with Bader charges (52 atoms, 96 k-points): 68 s on 16 vCPUs (AMD EPYC)."]}}